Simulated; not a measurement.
{"formula": "Y3Ag3Ga8", "space_group": "Immm", "property": "optical response and colour of a metal", "method": {"name": "r²SCAN", "program": "dft", "known_error": "In our tests on 21 metals, its reflectance near 633 nm missed the measured one by 4 percentage points in the median, but by 19 to 28 in copper, TiN and AuAl₂, and in an earlier test by 38 in VN."}, "notes": ["The spectrum is that of independent particles, without local fields or spin–orbit coupling. The free electrons' damping isn't calculated, but taken as 0.1 eV. The transitions between bands are smeared by 0.1 eV, and their lifetimes, which would smooth peaks and dips, are left out.", "A reflectance is a flat surface's at normal incidence, and the colour is that of its mirror reflection in daylight. They and ε are means over polarisations. The film is free-standing and has that mean ε, and the sunlight is AM1.5G. The sphere is far smaller than the wavelength, and a value for a range is a mean over photon energy.", "r²SCAN puts the filled d bands of Ag too high, so any transitions from them begin too low, in a true metal by some tenths of an eV.", "The lowest plasmon is taken as the first energy at which ε₁ rises through zero with an ε₂ under 2, or under 5 if that zero is sharp. The strongest peak of energy loss can lie far higher. Over 8 eV ε₁ often grazes zero, so the plasmon can be many eV wide, and another zero could have counted. Its energy hasn't been tested against measurement."], "values": {"unscreened_plasma_energy_of_free_electrons_eV": 3.03, "least_unscreened_plasma_energy_over_polarisations_eV": 2.33, "polarisation_of_plasmon_and_onset": "along a", "lowest_plasmon_eV": 13.64, "interband_onset_eV": null, "reflectance_percent": {"450 nm": 59, "550 nm": 59, "633 nm": 61, "650 nm": 61}, "permittivity_at_633_nm": {"ε1": 0.89, "ε2": 33}, "interband_ε2": {"0.5 eV": 51, "0.75 eV": 41, "1 eV": 37, "1.25 eV": 37, "1.5 eV": 34, "2 eV": 32, "3 eV": 21, "5 eV": 6.4}, "colour_CIELAB": {"L*": 82, "a*": 0, "b*": 1, "C*": 1}, "sunlight_absorbed_by_an_opaque_piece_percent": 40, "daylight_through_a_10_nm_film_percent": 15, "width_of_hyperbolic_range_eV": 0.0, "absorption_of_a_small_sphere_in_water_um2_per_um3": {"400 to 700 nm": 10, "700 to 1350 nm": 3.6}, "mean_interband_ε2_from_800_to_2500_nm": 39}, "structure": {"cell": {"a": 4.278, "b": 9.511, "c": 12.927}, "sites": [["Y", "2a", 0, 0, 0], ["Y", "4i", 0, 0, 0.3011], ["Ag", "2d", 0.5, 0, 0.5], ["Ag", "4h", 0, 0.1977, 0.5], ["Ga", "8l", 0, 0.2808, 0.143], ["Ga", "8l", 0, 0.3692, 0.3407]], "relaxed_in": "r²SCAN", "starting_structure": "a calculated one from the Materials Project"}, "ground_state": {"method": "r²SCAN", "program": "dft", "energy_above_hull_meV_per_atom": 1, "magnetic_order": "none"}, "notes_on_the_results": {"notes": ["The free electrons' plasma energy is 3.03 eV (3.4 along a, 2.3 along b and 3.2 along c). The plasmon is given for light polarised along a, where the crystal conducts best. That polarisation's ε₁ first rises through zero at 0.93 eV, but with an ε₂ of 32 that is too damped to count as a plasmon. The lowest zero that is sharp, or has little loss, is the plasmon at 13.64 eV.", "For light polarised along a, the ε₂ of the transitions between bands is already over 1 at 0.3 eV, the lowest energy that is looked at, so no onset is given. A clear window, in which it stays under 1 just above the plasmon, is looked for only where the plasmon lies under 5 eV.", "At 633 nm, by axis, ε is 3.9 + 35i along a, −1.8 + 33i along b and 0.60 + 31i along c. Depending on the polarisation, it reflects 61% along a, 62% along b and 60% along c, a contrast of 2 points.", "The absorption of a small sphere of it in water has no strong, clear peak between 0.5 and 5 eV, but rises to 82 μm² per μm³ by 5 eV. The sphere's plasmon needs ε₁ near −3.5 and a small ε₂.", "From 0.3 eV, the lowest energy that is looked at, to 0.92 eV, ε₁ is negative for one polarisation and positive for another, and that is the widest of several such stretches. But to count as hyperbolic it has to be larger in size than ε₂ in both, and no such range is 0.05 eV wide. Within that stretch it comes nearest at 0.60 eV, where ε is −14 + 52i along a, 12 + 42i along b and 13 + 46i along c."]}, "run_times": {"this_property": ["r²SCAN single point with independent-particle optics (14 atoms, 288 k-points, 92 empty bands): 29 min on 16 vCPUs (AMD EPYC)."]}}